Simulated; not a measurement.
{"series": "Binding of C₆H₄N₃⁻, to give M(I) with 1 × benzotriazole, at a net charge of 0", "what_changes": "the element M", "about": "These values are gathered from the members' own records, and the series may have further members that aren't given here. A pair of members is compared in the methods that have both. The methods disagree on it if two put it in opposite orders, each by more than any stated margin, and it's otherwise too close to tell if one is within that margin. Signs are counted likewise. A percentage is null where the mean size is within the margin. Agreement between methods doesn't show that they're right.", "quantities": [{"quantity": "log₁₀ K of binding, with 12 outer waters", "methods_and_checks": ["Single points in def2-TZVPD and SMD water, with any CCSD(T) in a local approximation (DLPNO) and near its basis limit, on B3LYP-D4's structures and vibrations of the lowest forms that a learned potential proposed, at 25 °C. Any CCSD(T) has ωB97M-V's outer waters. All methods share their arrangements, which scatter by about 6 kJ/mol a solute, so small differences between members may be chance. Against 553 binding constants that were measured, or follow from measured constants, ωB97M-V's values with 12 outer waters were 2.5 powers of ten off on average (50% of their mean size), with a mean error of +1.8. The other methods' average misses were: PBE0-D3(BJ) 3.3, r²SCAN-D4 2.9, CCSD(T) 2.5 (on 131). Between like-charged cases that differ only in the ion or the ligand, the 2741 changes were off by 67% of their measured mean size, and 92% of the 1754 of a power of ten or more had the right sign. Within one oxidation state, the 2708 changes were off by 67% of their measured mean size, and 92% of the 1736 of a power of ten or more had the right sign. The check of ωB97M-V, whose marks were 2 powers of ten, 50% and 85%, was missed."], "members": [{"member": "Cu", "note": "[Cu(H₂O)₄]⁺ + C₆H₄N₃⁻ ⇌ [Cu(C₆H₄N₃)(H₂O)] + 3 H₂O.", "ωB97M-V": 7.1, "PBE0-D3(BJ)": 9.9, "r²SCAN-D4": 10.0, "CCSD(T)": 11.4}, {"member": "Ag", "note": "[Ag(H₂O)₄]⁺ + C₆H₄N₃⁻ ⇌ [Ag(C₆H₄N₃)(H₂O)] + 3 H₂O. Its record lists a doubt.", "ωB97M-V": 3.0, "PBE0-D3(BJ)": 6.2, "r²SCAN-D4": 5.0}, {"member": "Au", "note": "[Au(H₂O)₂]⁺ + C₆H₄N₃⁻ ⇌ [Au(C₆H₄N₃)(H₂O)] + H₂O.", "ωB97M-V": 13.6, "PBE0-D3(BJ)": 14.1, "r²SCAN-D4": 13.7, "CCSD(T)": 15.5}], "agreement": {"margin": 0.5, "all methods": {"on_each_member's_sign": {"agree": 3, "disagree": 0}, "on_each_pair's_order": {"agree": 3, "disagree": 0}}, "PBE0-D3(BJ) against ωB97M-V": {"on_each_member's_sign": {"agree": 3, "disagree": 0}, "on_each_pair's_order": {"agree": 3, "disagree": 0}, "mean_difference": 2.17, "mean_absolute_difference_as_percent_of_the_mean_size": 27.4, "mean_absolute_difference_in_changes_between_members_as_percent_of_their_mean_size": 25.5}, "r²SCAN-D4 against ωB97M-V": {"on_each_member's_sign": {"agree": 3, "disagree": 0}, "on_each_pair's_order": {"agree": 3, "disagree": 0}, "mean_difference": 1.67, "mean_absolute_difference_as_percent_of_the_mean_size": 21.1, "mean_absolute_difference_in_changes_between_members_as_percent_of_their_mean_size": 26.4}, "CCSD(T) against ωB97M-V": {"on_each_member's_sign": {"agree": 2, "disagree": 0}, "on_each_pair's_order": {"agree": 1, "disagree": 0}, "mean_difference": 3.1, "mean_absolute_difference_as_percent_of_the_mean_size": 30.0, "mean_absolute_difference_in_changes_between_members_as_percent_of_their_mean_size": 36.9}}}, {"quantity": "log₁₀ K of binding, with no outer waters", "methods_and_checks": ["Single points in def2-TZVPD and SMD water, with any CCSD(T) in a local approximation (DLPNO) and near its basis limit, on B3LYP-D4's structures and vibrations of the lowest forms that a learned potential proposed, at 25 °C. Each species' form was chosen by ωB97M-V, allowing for outer waters, and so needn't be its lowest without them, or in another method. Against 553 binding constants that were measured, or follow from measured constants, ωB97M-V's values with no outer waters were 9.3 powers of ten off on average (185% of their mean size), with a mean error of +9.3. The other methods' average misses were: PBE0-D3(BJ) 10.0, r²SCAN-D4 10.1, LC-ωPBE-D3(BJ) 10.4, CCSD(T) 9.1 (on 188). Between like-charged cases that differ only in the ion or the ligand, the 2741 changes were off by 121% of their measured mean size, and 93% of the 1754 of a power of ten or more had the right sign. Within one oxidation state, the 2708 changes were off by 120% of their measured mean size, and 93% of the 1736 of a power of ten or more had the right sign. The check of ωB97M-V, whose marks were 2 powers of ten, 50% and 85%, was missed."], "members": [{"member": "Cu", "note": "[Cu(H₂O)₄]⁺ + C₆H₄N₃⁻ ⇌ [Cu(C₆H₄N₃)(H₂O)] + 3 H₂O.", "ωB97M-V": 11.8, "PBE0-D3(BJ)": 13.4, "r²SCAN-D4": 13.6, "LC-ωPBE-D3(BJ)": 14.4, "CCSD(T)": 16.1}, {"member": "Ag", "note": "[Ag(H₂O)₅]⁺ + C₆H₄N₃⁻ ⇌ [Ag(C₆H₄N₃)(H₂O)] + 4 H₂O. Its record lists a doubt.", "ωB97M-V": 10.1, "PBE0-D3(BJ)": 12.4, "r²SCAN-D4": 11.2, "LC-ωPBE-D3(BJ)": 13.1, "CCSD(T)": 13.3}, {"member": "Au", "note": "[Au(H₂O)₂]⁺ + C₆H₄N₃⁻ ⇌ [Au(C₆H₄N₃)(H₂O)] + H₂O.", "ωB97M-V": 18.1, "PBE0-D3(BJ)": 20.2, "r²SCAN-D4": 20.4, "LC-ωPBE-D3(BJ)": 19.7, "CCSD(T)": 20.1}], "agreement": {"margin": 0.5, "all methods": {"on_each_member's_sign": {"agree": 3, "disagree": 0}, "on_each_pair's_order": {"agree": 3, "disagree": 0}}, "PBE0-D3(BJ) against ωB97M-V": {"on_each_member's_sign": {"agree": 3, "disagree": 0}, "on_each_pair's_order": {"agree": 3, "disagree": 0}, "mean_difference": 2.0, "mean_absolute_difference_as_percent_of_the_mean_size": 15.0, "mean_absolute_difference_in_changes_between_members_as_percent_of_their_mean_size": 8.8}, "r²SCAN-D4 against ωB97M-V": {"on_each_member's_sign": {"agree": 3, "disagree": 0}, "on_each_pair's_order": {"agree": 3, "disagree": 0}, "mean_difference": 1.73, "mean_absolute_difference_as_percent_of_the_mean_size": 13.0, "mean_absolute_difference_in_changes_between_members_as_percent_of_their_mean_size": 15.0}, "LC-ωPBE-D3(BJ) against ωB97M-V": {"on_each_member's_sign": {"agree": 3, "disagree": 0}, "on_each_pair's_order": {"agree": 3, "disagree": 0}, "mean_difference": 2.4, "mean_absolute_difference_as_percent_of_the_mean_size": 18.0, "mean_absolute_difference_in_changes_between_members_as_percent_of_their_mean_size": 17.5}, "CCSD(T) against ωB97M-V": {"on_each_member's_sign": {"agree": 3, "disagree": 0}, "on_each_pair's_order": {"agree": 3, "disagree": 0}, "mean_difference": 3.17, "mean_absolute_difference_as_percent_of_the_mean_size": 23.8, "mean_absolute_difference_in_changes_between_members_as_percent_of_their_mean_size": 28.8}}}, {"quantity": "the product's shortest bond from the centre to that ligand, in Å", "methods_and_checks": ["B3LYP-D4 in C-PCM water, with no outer waters. Each species' form was chosen by ωB97M-V, allowing for outer waters, and so needn't be its lowest without them, or in another method."], "members": [{"member": "Cu", "note": "In [Cu(C₆H₄N₃)(H₂O)].", "B3LYP-D4": 1.868}, {"member": "Ag", "note": "In [Ag(C₆H₄N₃)(H₂O)].", "B3LYP-D4": 2.079}, {"member": "Au", "note": "In [Au(C₆H₄N₃)(H₂O)].", "B3LYP-D4": 1.996}]}]}